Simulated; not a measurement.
{"formula": "Ba2NpTaO6", "space_group": "C2/m", "property": "Bader charges", "method": {"name": "r²SCAN+U (U = 1 eV on Np), with Bader's analysis of the density", "program": "our DFT code", "known_error": "In our tests on over 100 crystals, our DFT code's and VASP's mean charges of an element differed by 0.01 e in the median, and by about 0.3 e at most, in perchlorates, where our DFT code's match a calculation with all the electrons."}, "notes": ["A Bader charge is not an oxidation state: in a salt it's usually smaller, and in an alloy it also counts how the atoms share the space.", "Our own script averages the atoms' charges, and gives any maximum of the density on a bond between two like atoms of a non-metal or metalloid to those atoms.", "The values leave out spin–orbit coupling.", "The remaining notes are on the crystal's structure and ground state.", "The ground state's moments on neptunium are the spins alone, without the orbital moments that spin–orbit coupling brings. The real moments on neptunium, and their order, may be quite different, or they may vanish.", "With spin–orbit coupling a gap in r²SCAN+U is usually too narrow, so it needn't be nearer the real one than the gap without.", "r²SCAN+U can choose the wrong magnetic order, or give one to a crystal that really has none."], "structure": {"cell": {"a": 10.477, "b": 6.046, "c": 6.127, "beta": 124.98}, "sites": [["Ba", "4i", 0.2471, 0, 0.7392], ["Np", "2a", 0, 0, 0], ["Ta", "2d", 0, 0.5, 0.5], ["O", "4i", 0.2713, 0, 0.2084], ["O", "8j", 0.0358, 0.2668, 0.3086]], "relaxed_in": "r²SCAN+U (U = 1 eV on Np)", "starting_structure": "a calculated one from the Open Quantum Materials Database"}, "values": {"mean_charges_e": {"Ba": 1.57, "Np": 2.13, "Ta": 2.97, "O": -1.38}, "mean_basin_volumes_Å3": {"Ba": 23.4, "Np": 17.9, "Ta": 9.0, "O": 14.2}}, "ground_state": {"method": "r²SCAN+U", "program": "our DFT code", "energy_above_hull_meV_per_atom": 0, "magnetic_order": "antiferromagnetic"}, "notes_on_the_results": {"notes": ["The remaining notes are on the crystal's structure and ground state.", "The crystal's relaxation began in space group P-1 with 10 atoms in the primitive cell, and ended within 0.03 Å of the higher symmetry of space group C2/m."]}, "run_times": {"this_property": ["Our DFT code, r²SCAN+U single point with Bader charges (20 atoms, 108 k-points, spin-polarised): 31 s on 16 vCPUs (AMD EPYC)."]}}